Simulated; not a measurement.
{"title": "On bare α-Al₂O₃(0001), one Al atom takes 3 Cl and then 1 py", "sort": "ligand addition", "process": "A model of a step in thermal atomic layer etching. Materials and reagents are varied systematically, so this pair needn't be a known or workable etch.", "surface": "bare α-Al₂O₃(0001). The reacting atom is one of the top Al atoms, chosen for its low coordination. It starts with 3 O as neighbours.", "notation": "Each energy is that of its equation's right side less the left, so it's negative where energy is released. What isn't in square brackets is a gas. py is pyridine.", "series": [{"series": "On oxides, a metal atom takes 3 Cl and then 1 py", "what_changes": "the surface", "here": "bare α-Al₂O₃(0001)"}, {"series": "On bare α-Al₂O₃(0001), one Al atom takes 3 Cl and then 1 of a neutral base", "what_changes": "the ligand", "here": "py"}, {"series": "On bare α-Al₂O₃(0001), one Al atom takes 3 Cl and then one py after another", "what_changes": "their number", "here": 1}], "method": {"slab": "The slab was cut from the bulk crystal, with 4 Al–O₃–Al layers, of which the lowest is held. Its back is bare and relaxed. For this record DFT relaxed all but the 35 held atoms of the slab's 140 (Al₅₆O₈₄), in a periodic cell of 12.58 by 12.58 Å at 120° (1.37 nm²) that is 27.5 Å high.", "dft": "Plane-wave PAW DFT in our DFT code, with a cutoff of 570 eV (around which the plane waves fade out), the Γ point alone, Gaussian smearing of 0.02 eV and a dipole correction. Each gas is one molecule in a box, at the same cutoff. Structures were converged on r²SCAN+rVV10's own forces, to 0.03 eV/Å unless a doubt says otherwise, by our optimiser, in which a learned potential only chooses the next point. Each energy is then a single point with a search for lower electronic states, magnetic ones included. The values in HSE06-D3(BJ), rev-vdW-DF2, RPBE and ωB97M-V are such single points on r²SCAN+rVV10's structures, and not those methods' own minima or saddles. RPBE has no dispersion term, so can put a state that dispersion binds, as it does a large adsorbed molecule, far too high.", "search": "Each changed surface was searched with the potential PET-MAD-S 1.6, learned from r²SCAN without spin, with D3(BJ) added, in 480 to 816 relaxations from random starts, short hot dynamics, ligands placed anew, hops of anions and hops of protons. Only forms in which every ligand is whole and bonded to the reacting atom, and no other metal atom has moved by over 1.6 Å, were counted. Those counts include a deeper search, from new starts and with more moves of anions, for the surface with 3 Cl on its Al atom and 3 H on its O atoms, the surface with 3 Cl and 1 py on its Al atom and 3 H on its O atoms and the surface without its Al atom and with 3 H in its place. Some of its starts had the Cl and OH where other ligands' searches had put them. The vacancy was also searched without the limit on moves, which gained 0.1 eV at most. Molecules' shapes and spins were searched with the learned potential OrbMol-v2. DFT relaxed the lowest one or few of each, and its own lowest is given. A lower form may exist.", "crystal": "The bulk crystal is Al₂O₃ in the space group R-3c, relaxed in r²SCAN+rVV10, with a 5×5×5 mesh of k-points."}, "known_errors": ["This sort of step hasn't been checked against measurements on surfaces.", "A search with twice the effort and another seed led DFT to a form of one of the changed surfaces over 0.1 eV lower in 11 of 46 repeated cases (by up to 1.33 eV). Those repeats were made without any deeper search. On halides, slabs with 1.5 to 2.1 times the atoms changed 12 cases' energies by 0.076 eV on average (2.1% of their mean size), and by at most 0.22. VASP, on the same structures and where it found the same total moments, changed 26 cases' energies by 0.035 eV on average (1.3% of their mean size), and by at most 0.18. A finer k-mesh changed 24 cases' energies by 0.007 eV on average (0.2% of their mean size), and by at most 0.08.", "With two or more ligands on the atom, one search alone can miss a far lower form. ", "Molecules and crystals passed our check of the changes between like cases, against measured or tabulated enthalpies, which include the vibrations that these energies lack. r²SCAN+rVV10's mean errors, with their shares of the enthalpies' mean size, were 0.17 eV (5%) for 19 sublimations of halides, 0.10 eV (9%) for 13 gaseous dimers and adducts, 0.31 eV (33%) for 9 gas reactions that each exchange two to four F for Cl (half of it from InF₃ alone) and 0.33 eV (35%) for 4 reactions that form gaseous acetylacetonates. In the first two groups its values mostly lie above the enthalpies. On r²SCAN+rVV10's structures the four shares were 4, 8, 50 and 52% in HSE06-D3(BJ); 11, 10, 39 and 46% in rev-vdW-DF2; 43, 42, 41 and 53% in RPBE; 4, 5, 35 and 24% in ωB97M-V.", "Energies are electronic ones, extrapolated to no smearing, with no zero-point, thermal or entropy terms and no spin–orbit coupling. They hold for this slab and coverage, and the slab's size wasn't varied for this case.", "These are differences between minima. No barrier was calculated, nor any decomposition of the ligands, and each gas is the one written molecule, though some would condense or form larger ones."], "values": [{"quantity": "energy to take up the last ligand", "definition": "[the surface with 3 Cl on its Al atom and 3 H on its O atoms] + pyridine → [the surface with 3 Cl and 1 py on its Al atom and 3 H on its O atoms]", "eV": {"r²SCAN+rVV10": 1.11, "HSE06-D3(BJ)": 1.04, "rev-vdW-DF2": 1.1, "RPBE": 1.7, "ωB97M-V": 1.09}, "agreement": "The 4 methods with dispersion agree on the sign, and span 0.07 eV, or 6% of r²SCAN+rVV10's value. RPBE, without dispersion, has the same sign as r²SCAN+rVV10."}, {"quantity": "energy for the atom to leave with its ligands", "definition": "[the surface with 3 Cl and 1 py on its Al atom and 3 H on its O atoms] → [the surface without its Al atom and with 3 H in its place] + AlCl₃(py)", "eV": {"r²SCAN+rVV10": 2.69, "HSE06-D3(BJ)": 2.97, "rev-vdW-DF2": 2.44, "RPBE": 1.04, "ωB97M-V": 2.72}, "agreement": "The 4 methods with dispersion agree on the sign, and span 0.53 eV, or 20% of r²SCAN+rVV10's value. RPBE, without dispersion, has the same sign as r²SCAN+rVV10."}, {"quantity": "energy of the whole removal from this site", "definition": "[the starting surface] + 3 HCl + pyridine → [the surface without its Al atom and with 3 H in its place] + AlCl₃(py)", "eV": {"r²SCAN+rVV10": -3.23, "HSE06-D3(BJ)": -3.03, "rev-vdW-DF2": -2.91, "RPBE": -2.59, "ωB97M-V": -3.05}, "agreement": "The 4 methods with dispersion agree on the sign, and span 0.32 eV, or 10% of r²SCAN+rVV10's value. RPBE, without dispersion, has the same sign as r²SCAN+rVV10."}, {"quantity": "energy of the whole removal from the bulk crystal", "definition": "[one Al atom's share of the bulk crystal] + 3 HCl + pyridine → AlCl₃(py) + 1.5 H₂O", "eV": {"r²SCAN+rVV10": -0.3, "HSE06-D3(BJ)": -0.27, "rev-vdW-DF2": -0.34, "RPBE": -0.89, "ωB97M-V": -0.21}, "agreement": "The 4 methods with dispersion agree on the sign, and span 0.13 eV, or 43% of r²SCAN+rVV10's value. RPBE, without dispersion, has the same sign as r²SCAN+rVV10."}], "notes": ["With 3 Cl, the Al atom has moved 5.6 Å from its site.", "In the search for the surface with 3 Cl and 1 py on its Al atom and 3 H on its O atoms, the learned potential met a form 3.01 eV below its own lowest, in which a ligand was no longer bonded to the reacting atom, and which DFT didn't calculate (DFT met a form 0.87 eV lower in which a ligand was no longer bonded to the reacting atom). That form was passed over, so the state may be metastable.", "With 3 Cl and 1 py, the Al atom has moved 4.6 Å from its site, and is already partly removed.", "With 3 Cl and 1 py, a ligand is mainly bonded to a neighbouring Al atom.", "In r²SCAN+rVV10 the last py's uptake costs energy. Only forms that hold it on this Al atom were counted, so that state may be a forced one, whose energy includes the cost of opening the site, or a lower form was missed. The bonds that tie the atom to the surface fall from 3 to 1."], "states": {"about": "All of these are r²SCAN+rVV10's, unless a key names another method. An atom's number is its place in the cell, and a bonded neighbour is any atom within about 1.3 times the sum of the covalent radii. A slab's gap and edges are those of the whole thin slab at its k-points, surface states and underside included, so they aren't the material's own. Where a molecule has no bound empty level, its LUMO is a state of its box. The dipole is the whole cell's, and is positive where its positive end is on top. Numbers differ from state to state. Positions are those of the reacting atom, its ligands and their bonded neighbours, or of the atoms around a vacancy, with the vacuum along +z.", "each": [{"state": "the starting surface", "formula": "Al₅₆O₈₄", "bonded_neighbours_Å": {"Al139": "O130 1.69, O126 1.69, O118 1.69"}, "bonds_that_tie_it_to_the_surface_Å": {"Al139": [1.69, 1.69, 1.69]}, "bader_charges_e": {"Al139": 2.55}, "gap_eV": {"r²SCAN+rVV10": 5.37, "HSE06-D3(BJ)": 6.18}, "band_edges_from_the_vacuum_eV": {"r²SCAN+rVV10": {"highest_filled": -6.65, "lowest_empty": -1.28}, "HSE06-D3(BJ)": {"highest_filled": -7.37, "lowest_empty": -1.19}}, "dipole_e_Å": 0.01, "positions_Å": "O118 10.56 3.56 12.62; O126 8.71 5.81 12.62; O130 7.69 3.08 12.62; Al139 8.98 4.15 12.76"}, {"state": "the surface with 3 Cl on its Al atom and 3 H on its O atoms", "formula": "Al₅₆H₃O₈₄Cl₃", "other_starts_relaxed_by_dft_lie_higher_by_eV": [0.71, 1.08], "bonded_neighbours_Å": {"Al139": "O129 1.87, O115 1.88, O122 1.88, Cl144 2.38, Cl143 2.39, Cl146 2.40", "H141": "O130 0.97", "H142": "O118 0.96", "H145": "O126 0.96"}, "bonds_that_tie_it_to_the_surface_Å": {"Al139": [1.87, 1.88, 1.88]}, "ligands'_bonds_to_metal_atoms_Å": ["Cl: Cl143–Al138 2.25, Cl143–Al139 2.39", "Cl: Cl144–Al136 2.25, Cl144–Al139 2.38", "Cl: Cl146–Al135 2.25, Cl146–Al139 2.40"], "rise_from_its_starting_place_Å": 1.1, "bader_charges_e": {"Al139": 2.55, "Cl143": -0.84, "Cl144": -0.84, "Cl146": -0.84, "sum over the ligands": -2.52}, "gap_eV": {"r²SCAN+rVV10": 5.41, "HSE06-D3(BJ)": 6.24}, "dipole_e_Å": -0.27}, {"state": "the surface with 3 Cl and 1 py on its Al atom and 3 H on its O atoms", "formula": "Al₅₆C₅H₈NO₈₄Cl₃", "other_starts_relaxed_by_dft_lie_higher_by_eV": [0.29], "bonded_neighbours_Å": {"Al139": "O123 1.78, N147 1.96, Cl143 2.14, Cl145 2.37, Cl146 2.66", "H141": "O118 0.96", "H142": "O126 0.97", "H144": "O130 0.96"}, "bonds_that_tie_it_to_the_surface_Å": {"Al139": [1.78]}, "ligands'_bonds_to_metal_atoms_Å": ["Cl: Cl143–Al139 2.14", "Cl: Cl145–Al137 2.23, Cl145–Al139 2.37", "Cl: Cl146–Al136 2.18, Cl146–Al139 2.66", "py: N147–Al139 1.96"], "rise_from_its_starting_place_Å": 2.16, "bader_charges_e": {"Al139": 2.51, "Cl143": -0.82, "Cl145": -0.85, "Cl146": -0.84, "N147": -1.51, "sum over the ligands": -2.49}, "gap_eV": {"r²SCAN+rVV10": 3.45, "HSE06-D3(BJ)": 4.61}, "band_edges_from_the_vacuum_eV": {"r²SCAN+rVV10": {"highest_filled": -6.12, "lowest_empty": -2.67}, "HSE06-D3(BJ)": {"highest_filled": -6.9, "lowest_empty": -2.29}}, "dipole_e_Å": 0.31, "positions_Å": "O118 10.48 3.58 12.58; O123 4.94 2.58 13.23; O126 8.71 5.79 12.59; O130 7.59 3.12 12.52; Al136 5.38 0.82 13.28; Al137 4.50 5.73 13.04; Al139 5.01 3.14 14.92; H141 10.66 3.27 13.47; H142 8.96 4.86 12.70; Cl143 6.97 3.37 15.76; H144 7.50 3.31 13.46; Cl145 4.56 5.44 15.25; Cl146 5.39 0.56 15.45; N147 3.32 2.82 15.87; C148 2.20 3.27 15.29; C149 0.95 3.05 15.84; C150 0.86 2.37 17.05; C151 2.03 1.94 17.67; C152 3.24 2.17 17.05; H153 2.31 3.83 14.36; H154 0.08 3.41 15.31; H155 -0.10 2.19 17.50; H156 2.01 1.42 18.62; H157 4.17 1.83 17.48"}, {"state": "pyridine", "formula": "C₅H₅N", "bader_charges_e": {"N1": -1.24}}, {"state": "the surface without its Al atom and with 3 H in its place", "formula": "Al₅₅H₃O₈₄", "bonded_neighbours_Å": {"H140": "O130 0.96", "H141": "O126 0.97", "H142": "O118 0.96", "O130": "H140 0.96, Al111 1.80, Al102 1.89", "O118": "H142 0.96, Al107 1.80, Al104 1.89", "O126": "H141 0.97, Al112 1.79, Al105 1.86"}, "gap_eV": {"r²SCAN+rVV10": 5.38, "HSE06-D3(BJ)": 6.21}, "dipole_e_Å": 0.02, "positions_Å": "O118 10.51 3.57 12.57; O126 8.73 5.80 12.60; O130 7.70 3.14 12.57; H140 7.38 3.18 13.48; H141 8.92 4.85 12.69; H142 10.59 3.30 13.48"}, {"state": "AlCl₃(py)", "formula": "AlC₅H₅NCl₃", "bonded_neighbours_Å": {"Al1": "N5 1.98, Cl3 2.11, Cl2 2.11, Cl4 2.12"}, "bader_charges_e": {"Al1": 2.48, "Cl2": -0.84, "Cl3": -0.84, "Cl4": -0.84, "N5": -1.49}, "homo_lumo_gap_eV": {"r²SCAN+rVV10": 3.82, "HSE06-D3(BJ)": 4.83}, "positions_Å": "Al1 11.47 7.14 8.89; Cl2 12.86 8.73 8.89; Cl3 11.53 5.93 7.16; Cl4 11.28 6.09 10.72; N5 9.74 8.07 8.69; C6 9.62 8.95 7.68; C7 8.43 9.62 7.44; C8 7.34 9.38 8.26; C9 7.47 8.47 9.30; C10 8.68 7.83 9.49; H11 10.50 9.10 7.08; H12 8.38 10.32 6.61; H13 6.40 9.89 8.09; H14 6.65 8.25 9.96; H15 8.85 7.12 10.28"}, {"state": "HCl", "formula": "HCl", "bonded_neighbours_Å": {"H1": "Cl2 1.28"}, "bader_charges_e": {"H1": 0.29, "Cl2": -0.29}}, {"state": "H₂O", "formula": "H₂O", "bonded_neighbours_Å": {"H1": "O2 0.96"}, "bader_charges_e": {"H1": 0.57, "O2": -1.14}}]}, "run_times": ["r²SCAN+rVV10 relaxation in our DFT code, with the learned potential PET-MAD choosing the steps, 12 runs (140 to 157 atoms): 36 to 260 s each on 16 vCPUs (AMD EPYC, Intel Xeon).", "r²SCAN+rVV10 single point in our DFT code, with a search for lower electronic states, 12 runs (140 to 157 atoms): 47 to 311 s each on 16 vCPUs (AMD EPYC, AMD EPYC 9755, Intel Xeon, Intel Xeon 6975P-C).", "search for low forms with the learned potential PET-MAD and D3(BJ), 21 runs (142 to 170 atoms): 1,371 to 8,160 s each on 16 vCPUs (AMD EPYC, Intel Xeon).", "search for low forms with the learned potential PET-MAD and D3(BJ) (140 atoms): 2,277 s on 32 vCPUs (Intel Xeon).", "rev-vdW-DF2 single point in our DFT code, with a search for lower electronic states, 5 runs (140 to 157 atoms): 32 to 72 s each on 16 vCPUs (AMD EPYC, Intel Xeon).", "RPBE single point in our DFT code, with a search for lower electronic states, 5 runs (140 to 157 atoms): 20 to 45 s each on 16 vCPUs (AMD EPYC, Intel Xeon).", "HSE06-D3(BJ) single point in our DFT code, with a search for lower electronic states, 3 runs (140 to 142 atoms): 14 to 16 s each on one H200.", "ωB97M-V single point in our DFT code, with a search for lower electronic states, 2 runs (140 to 142 atoms): 20 to 26 s each on one H200.", "HSE06-D3(BJ) single point in our DFT code, with a search for lower electronic states (146 atoms): 258 s on 16 vCPUs (AMD EPYC).", "ωB97M-V single point in our DFT code, with a search for lower electronic states (146 atoms): 1,210 s on 16 vCPUs (Intel Xeon).", "HSE06-D3(BJ) single point in our DFT code, with a search for lower electronic states (157 atoms): 19 s on one H100.", "ωB97M-V single point in our DFT code, with a search for lower electronic states, 2 runs (142 to 157 atoms): 30 to 33 s each on one H100.", "search for a molecule's low forms with the learned potential OrbMol-v2, 4 runs (2 to 15 atoms): 8 to 45 s each on 8 vCPUs (AMD EPYC, Intel Xeon).", "r²SCAN+rVV10 relaxation of a molecule in our DFT code, with the learned potential OrbMol-v2 choosing the steps, 4 runs (2 to 15 atoms): 13 to 208 s each on 16 vCPUs (AMD EPYC, Intel Xeon).", "r²SCAN+rVV10 single point of a molecule in our DFT code, with a search for lower electronic states, 4 runs (2 to 15 atoms): 32 to 134 s each on 8 vCPUs (AMD EPYC, Intel Xeon).", "rev-vdW-DF2 single point of a molecule in our DFT code, with a search for lower electronic states, 4 runs (2 to 15 atoms): 18 to 67 s each on 8 vCPUs (AMD EPYC, Intel Xeon).", "RPBE single point of a molecule in our DFT code, with a search for lower electronic states, 4 runs (2 to 15 atoms): 9 to 21 s each on 8 vCPUs (AMD EPYC).", "HSE06-D3(BJ) single point of a molecule in our DFT code, with a search for lower electronic states, 3 runs (2 to 11 atoms): 17 to 37 s each on 8 vCPUs (AMD EPYC).", "ωB97M-V single point of a molecule in our DFT code, with a search for lower electronic states, 3 runs (2 to 11 atoms): 60 to 92 s each on 8 vCPUs (AMD EPYC).", "HSE06-D3(BJ) single point of a molecule in our DFT code, with a search for lower electronic states (15 atoms): 166 s on 16 vCPUs (Intel Xeon).", "ωB97M-V single point of a molecule in our DFT code, with a search for lower electronic states (15 atoms): 148 s on 16 vCPUs (Intel Xeon).", "r²SCAN+rVV10 single point of the bulk crystal in our DFT code, with a search for lower electronic states (10 atoms): 4 s on 16 vCPUs (AMD EPYC).", "rev-vdW-DF2 single point of the bulk crystal in our DFT code, with a search for lower electronic states (10 atoms): 5 s on 16 vCPUs (AMD EPYC).", "RPBE single point of the bulk crystal in our DFT code, with a search for lower electronic states (10 atoms): 4 s on 16 vCPUs (AMD EPYC).", "HSE06-D3(BJ) single point of the bulk crystal in our DFT code, with a search for lower electronic states (10 atoms): 13 s on one H200.", "ωB97M-V single point of the bulk crystal in our DFT code, with a search for lower electronic states (10 atoms): 15 s on one H200."]}